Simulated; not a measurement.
{"film": "amorphous HfSiO₄", "gas": "N₂", "method": "Plane-wave PAW DFT in VASP 6.6.1, at Γ, in fixed periodic cells with one neutral molecule or atom of the gas. The learned potential PET-MAD-S 1.6, with D3, proposed the sites and paths, and chose the optimiser's steps. Any structure here was then relaxed on r²SCAN+rVV10's own forces, with a cutoff of 400 eV and VASP's standard PAW datasets for most non-metals. Those settings also gave the vibrations, and leave multiple bonds such as N₂'s about 1% too long. Energies are single points at those structures, with more accurate datasets and a cutoff of 600 eV, in r²SCAN+rVV10, rev-vdW-DF2, PBE0-D3(BJ) and r²SCAN. The last lacks long-range dispersion, and any of them may prefer another site or path than the first's. Spin is assumed to be absent. Energies have no zero-point or thermal term, unless they say so.", "cells": "The film is modelled by 6 periodic cells, with no surface, which were chosen from 8 for a low energy, a wide gap and few dangling bonds. First the learned potential PET-MAD-S 1.6 quenched them from the melt at a median of about 70 K/ps, with springs to keep hot anions from pairing. r²SCAN, in an earlier build of our DFT code, then aged each by keeping whichever of over 100 local disturbances lowered it, and r²SCAN+rVV10 relaxed it to zero stress. This case tried 5 of them, with their atoms relaxed again in VASP.", "check_against_measurements": "This case has no verdict of its own. r²SCAN+rVV10's medians, with zero-point energy, were compared with measurements by marks that were set beforehand. Plain, melt-quenched amorphous SiO₂ passes, against silica glass. For He, Ne, H₂, O₂, Ar and N₂ the barriers to diffusion are off by 0.11 eV (14%) on average, and the permeabilities, at 200 to 1,000 °C, by a factor of 5. With Kr too, the permeabilities' activation energies are off by 0.16 eV (19%). Ar's barriers are too high, and O₂'s and N₂'s too low. SiO₂ of ordinary density that was built by bond switching is too open: its permeabilities are about 30 times too high, and their activation energies just miss their mark of 25%. A looser set of four barriers to diffusion, whose real films may differ from these cells, is off by 44%, and misses its mark of 35%. He's in amorphous ZrSiO₄ is within 1%, and water's is too low by under 10% in SiO₂ and by about a quarter in porous SiCOH, but H₂'s in hydrogenated carbon is six times too high. Against membranes that probably have pores or defects, with no mark, the activation energies of He and H₂ in SiC:H are six to eight times too high, and in the most methylated SiCOH, He's is about 20% too high and CO₂'s a third of the measured one. So a deposited film may pass a gas far more easily than these cells do.", "known_errors": "These are of the barrier to permeation in r²SCAN+rVV10, with percentages of the values' mean size. A case's cells scatter by 0.42 eV (37%) on average, as a standard deviation, so a median of five is itself rough. In cells of 22 films, nearly all of light elements, eight k-points or single points in a second code (our DFT code) each moved it by under 0.01 eV (under 1%) on average. Relaxing at the final settings moved it by 0.02 eV (1%), mostly through one cell that fell by a fifth. In the learned potential, eight copies of the cell with one molecule lowered it by 0.04 eV (3%) on average, and by up to 0.12 eV, in the 20 that converged. A harder search from another seed gave the same value, to 0.03 eV, in 24 of 28 cells, a lower one in two, a higher one in one, and no path in one. ", "film_alone": {"atoms_in_a_cell": {"Hf": 18, "O": 72, "Si": 18}, "density_g_per_cm3": 5.44, "median_gap_at_Γ_eV": {"r²SCAN+rVV10": 4.67, "rev-vdW-DF2": 4.16, "PBE0-D3(BJ)": 6.6, "r²SCAN": 4.69}}, "definitions": "A cell's path is the lowest that was found on which the gas can go on without end, in any one direction, through the periodic film. A window is a narrow place between two voids, and a top is a maximum of the energy along a path. The barrier to permeation is the highest top's energy minus the free gas's, and is negative where the whole path lies below that. The barrier to diffusion is that top's energy minus the cell's lowest site's, for a gas that has come to equilibrium among the sites. The gas has to stay whole, with no new covalent bond, though it may bind to a metal's ion, and H₂O, NH₃, HF and H₂ to any cation. Nothing here includes pinholes, cracks, grain boundaries, pores wider than a cell or transport after a reaction, any of which can carry far more in a real film. The potential searched the windows, dropping any hop in which the gas reacts, and it alone shows that a path joins up. DFT converged those of its tops that could be the highest, and their rivals, and then relaxed to both sides of the highest. A ring is a loop of the film's bonds at that top. The gas is followed in straight lines from the top to the minima on both sides, and may cross the smallest ring well before or after the top, which counts only if that ring is still whole. A larger ring is also named if one was found around the gas at the top. A top's lowest vibration is taken for the one along the path, and is left out. The gas's vibrations are harmonic, with the film held. One whose force constant is negative or under 0.05 eV/Å² is listed as soft, and is raised to that wherever it's used. The film's strain energy is that of its atoms as they stand, with the gas taken away, minus the relaxed film's. Two of the film's atoms count as bonded up to 0.33 Å beyond their covalent radii's sum, but not a metal to a metal, Si or Ge, nor two cations that only share an edge. A bond is listed as broken or made only if their distance also changes by more than 0.5 Å.", "cells_with_a_value": 5, "doubts": ["Some of these results are doubtful; see the notes after them."], "median_barrier_to_permeation_eV": {"r²SCAN+rVV10": 1.76, "rev-vdW-DF2": 1.9, "PBE0-D3(BJ)": 1.8, "r²SCAN": 2.07}, "methods_with_dispersion_agree_on_that": {"on_the_sign": true, "spread_eV": 0.14, "as_a_percent_of_r²SCAN+rVV10's": 8}, "median_barrier_to_diffusion_eV": {"r²SCAN+rVV10": 1.8, "rev-vdW-DF2": 1.82, "PBE0-D3(BJ)": 1.79, "r²SCAN": 1.81}, "r²SCAN+rVV10's_medians_with_the_gas's_zero-point_energy_eV": {"permeation": 1.82, "diffusion": 1.82}, "rough_permeability": {"about": "By transition-state theory at each cell's highest top alone: (kT/h) × (q_top/q_gas) × exp(−E/kT) × L²/(3V) ÷ RT. E is the barrier to permeation with no zero-point energy, L the path's repeat and V the cell's volume. q_top is the partition function of the gas's vibrations there, less the lowest, and q_gas the free ideal gas's in a unit volume, both from the bottoms of their wells. Every method takes r²SCAN+rVV10's vibrations. For a dilute gas, the flux through a film is this times the difference in pressure, divided by the thickness. It leaves out other paths and tops, tunnelling, the film's own motion and any change in the film on heating. It's therefore uncertain by a power of ten at best, and by many where the barrier is high, the film is cold or the cells differ.", "median_log10_of_mol_per_m_s_Pa": {"25 °C": {"r²SCAN+rVV10": -46.1, "rev-vdW-DF2": -48.8, "PBE0-D3(BJ)": -46.8, "r²SCAN": -51.3}, "200 °C": {"r²SCAN+rVV10": -34.7, "rev-vdW-DF2": -36.4, "PBE0-D3(BJ)": -35.2, "r²SCAN": -38.0}, "400 °C": {"r²SCAN+rVV10": -28.9, "rev-vdW-DF2": -29.9, "PBE0-D3(BJ)": -29.2, "r²SCAN": -31.2}, "900 °C": {"r²SCAN+rVV10": -22.7, "rev-vdW-DF2": -23.3, "PBE0-D3(BJ)": -23.1, "r²SCAN": -24.2}}, "r²SCAN+rVV10's_in_each_cell": {"25 °C": [-46.7, -46.1, -47.0, -34.3, -37.0], "200 °C": [-34.9, -34.7, -35.5, -27.1, -29.0], "400 °C": [-28.9, -28.9, -29.5, -23.4, -24.9], "900 °C": [-22.7, -22.9, -23.5, -19.5, -20.6]}}, "by_cell": {"cell 1": {"search": "The potential tried 72 windows and relaxed 36 hops among 21 sites, in 31,983 force calls. The path repeats after 11.6 Å. DFT was run at 2 of its 2 tops, and at 6 of rival paths.", "highest_top": {"energy_above_the_free_gas_eV": {"r²SCAN+rVV10": 1.83, "rev-vdW-DF2": 1.97, "PBE0-D3(BJ)": 1.94, "r²SCAN": 2.18}, "r²SCAN+rVV10": {"it_is": "the highest of a few structures that were relaxed across the path, as no saddle converged near the proposed one", "zero-point_energy_above_the_free_gas's_eV": 0.05, "gas's_wavenumbers_per_cm": [70, 150, 260, 340, 2460], "gas's_bonds_Å": [1.114], "nearest_contacts_Å": "N···O 2.42, N···O 2.46, N···Si 2.63, N···O 2.66, N···O 2.72, N···O 2.73", "gas's_Bader_charge": -0.04, "from_its_centre_to_the_untouched_film's_nearest_atom_Å": 1.55, "film's_largest_move_Å": "O 0.98", "film's_strain_energy_eV": 1.05, "film's_bonds_changed": {"made": {"Hf–O": 1}}, "gas's_atoms_from_its_centre_Å": "N 0.48 0.08 0.27; N -0.48 -0.08 -0.27", "film's_atoms_within_4_Å_of_that_centre": "O -0.34 -2.42 0.36; O 0.20 2.50 -0.09; O -1.57 1.52 1.63; Si -0.19 2.31 1.48; Hf -0.48 2.09 -2.02; O -0.10 0.32 -2.94; O 2.28 -1.69 1.11; Si 1.22 -2.80 0.55; O -1.74 -1.98 -1.89; O -2.37 1.36 -1.78; O 2.53 -0.30 -2.15; O 0.77 1.85 2.71; Si -1.54 -2.98 -0.57; O 0.81 -1.08 3.21; O 2.92 2.10 -1.20; Si 2.30 -1.54 2.74; Hf -2.31 -0.25 -3.23; O 1.67 -3.53 -0.79"}}, "barrier_to_diffusion_eV": {"r²SCAN+rVV10": 1.86, "rev-vdW-DF2": 1.89, "PBE0-D3(BJ)": 1.93, "r²SCAN": 1.91}}, "cell 2": {"search": "The potential tried 71 windows and relaxed 14 hops among 27 sites, in 21,768 force calls. The path repeats after 11.2 Å. DFT was run at 3 of its 7 tops, and at 0 of rival paths.", "highest_top": {"energy_above_the_free_gas_eV": {"r²SCAN+rVV10": 1.76, "rev-vdW-DF2": 1.92, "PBE0-D3(BJ)": 1.8, "r²SCAN": 2.07}, "r²SCAN+rVV10": {"it_is": "a converged saddle", "zero-point_energy_above_the_free_gas's_eV": 0.06, "gas's_wavenumbers_per_cm": [160, 190, 300, 350, 2470], "gas's_bonds_Å": [1.113], "nearest_contacts_Å": "N···O 2.42, N···O 2.45, N···O 2.64, N···O 2.81, N···Si 2.88, N···Si 2.90", "gas's_Bader_charge": -0.04, "from_its_centre_to_the_untouched_film's_nearest_atom_Å": 1.87, "film's_largest_move_Å": "O 0.54", "film's_strain_energy_eV": 0.87, "film's_bonds_changed": "none", "gas's_atoms_from_its_centre_Å": "N 0.41 -0.16 -0.34; N -0.41 0.16 0.34", "film's_atoms_within_4_Å_of_that_centre": "O -1.67 -0.90 -1.47; O 1.23 1.76 1.13; O 1.79 -0.98 1.75; O -0.94 -2.58 0.65; Si 1.85 0.60 2.12; Si -1.32 -2.38 -0.96; O 0.48 2.58 -1.37; Si -1.59 0.24 -2.60; O -2.00 1.64 -1.85; Si 1.24 2.96 0.06; O -0.13 0.52 -3.25; O -0.08 -2.97 -1.77; Hf 1.08 -2.81 1.72; O 0.93 0.64 3.48; O -0.45 -2.04 3.01; O 3.58 0.18 -0.80; Si -1.05 2.96 -1.93; O 2.06 -3.23 0.05"}}, "barrier_to_diffusion_eV": {"r²SCAN+rVV10": 1.8, "rev-vdW-DF2": 1.82, "PBE0-D3(BJ)": 1.79, "r²SCAN": 1.81}, "the_step_across_that_top_in_r²SCAN+rVV10": {"gas's_move_Å": 3.8, "film's_largest_move_Å": 0.5, "smallest_ring_found_that_the_gas_passes_through": "HfSi₅O₆", "top_above_the_minima_on_its_two_sides,_at_the_relaxations'_settings_eV": [1.71, 0.95]}}, "cell 3": {"search": "The potential tried 71 windows and relaxed 15 hops among 22 sites, in 20,946 force calls. The path repeats after 11.5 Å. DFT was run at 2 of its 3 tops, and at 0 of rival paths.", "highest_top": {"energy_above_the_free_gas_eV": {"r²SCAN+rVV10": 1.78, "rev-vdW-DF2": 1.9, "PBE0-D3(BJ)": 2.05, "r²SCAN": 2.12}, "r²SCAN+rVV10": {"it_is": "a converged saddle", "zero-point_energy_above_the_free_gas's_eV": 0.08, "gas's_wavenumbers_per_cm": [210, 240, 380, 430, 2520], "gas's_bonds_Å": [1.107], "nearest_contacts_Å": "N···Hf 2.27, N···Hf 2.30, N···O 2.31, N···O 2.38, N···O 2.61, N···O 2.66", "gas's_Bader_charge": -0.08, "from_its_centre_to_the_untouched_film's_nearest_atom_Å": 1.52, "film's_largest_move_Å": "O 0.98", "film's_strain_energy_eV": 1.57, "film's_bonds_changed": "none", "gas's_atoms_from_its_centre_Å": "N -0.03 0.27 0.48; N 0.03 -0.27 -0.48", "film's_atoms_within_4_Å_of_that_centre": "O -1.20 1.00 -1.96; O 1.75 -0.52 1.85; Hf 0.14 -0.50 -2.74; Hf 0.26 0.35 2.76; Si -2.33 1.47 -0.95; O -2.92 0.24 -0.04; O -1.31 -0.79 2.50; O 1.13 -2.14 -2.03; O 1.68 0.70 -2.62; O -1.88 2.71 0.00; Si 2.93 -1.26 1.06; O 2.41 -2.57 0.27; O 3.54 -0.28 -0.07; O 0.06 2.35 2.70; O -1.77 -1.00 -3.32; Si 2.14 -3.14 -1.22"}}, "barrier_to_diffusion_eV": {"r²SCAN+rVV10": 2.13, "rev-vdW-DF2": 2.16, "PBE0-D3(BJ)": 2.36, "r²SCAN": 2.16}, "the_step_across_that_top_in_r²SCAN+rVV10": {"gas's_move_Å": 4.9, "film's_largest_move_Å": 0.5, "smallest_ring_found_that_the_gas_passes_through": "Hf₃Si₄O₇", "top_above_the_minima_on_its_two_sides,_at_the_relaxations'_settings_eV": [1.35, 1.98]}}, "cell 4": {"search": "The potential tried 71 windows and relaxed 17 hops among 24 sites, in 20,337 force calls. The path repeats after 16.3 Å. DFT was run at 2 of its 8 tops, and at 0 of rival paths.", "highest_top": {"energy_above_the_free_gas_eV": {"r²SCAN+rVV10": 1.1, "rev-vdW-DF2": 1.16, "PBE0-D3(BJ)": 1.2, "r²SCAN": 1.42}, "r²SCAN+rVV10": {"it_is": "a converged saddle", "zero-point_energy_above_the_free_gas's_eV": 0.05, "gas's_wavenumbers_per_cm": [150, 180, 240, 280, 2470], "gas's_bonds_Å": [1.113], "nearest_contacts_Å": "N···O 2.46, N···O 2.67, N···O 2.68, N···O 2.68, N···O 2.86, N···Si 2.90", "gas's_Bader_charge": -0.03, "from_its_centre_to_the_untouched_film's_nearest_atom_Å": 1.5, "film's_largest_move_Å": "O 1.26", "film's_strain_energy_eV": 0.61, "part_of_that_which_stays_once_the_film_is_relaxed_without_the_gas_eV": 0.26, "film's_bonds_changed": {"made": {"Hf–O": 1, "Si–O": 1}}, "gas's_atoms_from_its_centre_Å": "N -0.36 -0.25 -0.34; N 0.36 0.25 0.34", "film's_atoms_within_4_Å_of_that_centre": "O -1.74 0.09 1.68; O 1.69 0.20 -2.00; O 1.49 -2.15 0.67; O -0.55 1.69 -2.19; Si 1.09 1.77 -2.02; Hf 2.40 -1.59 -1.13; O 1.45 2.67 -0.75; O -0.12 -1.67 2.79; Si -1.39 -0.70 3.02; O -0.19 -3.23 -1.06; Si 1.32 -2.24 2.32; Si -3.05 1.00 1.42; O -2.62 2.41 0.81; O -3.94 0.17 0.35"}}, "barrier_to_diffusion_eV": {"r²SCAN+rVV10": 1.47, "rev-vdW-DF2": 1.44, "PBE0-D3(BJ)": 1.54, "r²SCAN": 1.54}, "the_step_across_that_top_in_r²SCAN+rVV10": {"gas's_move_Å": 4.5, "film's_largest_move_Å": 0.2, "smallest_ring_found_that_the_gas_passes_through": "Hf₃Si₄O₇", "larger_ring_found_around_the_gas_at_the_top": "Hf₂Si₆O₈", "top_above_the_minima_on_its_two_sides,_at_the_relaxations'_settings_eV": [0.8, 0.79]}}, "cell 5": {"search": "The potential tried 71 windows and relaxed 11 hops among 24 sites, in 17,717 force calls. The path repeats after 11.7 Å. DFT was run at 1 of its 5 tops, and at 0 of rival paths.", "highest_top": {"energy_above_the_free_gas_eV": {"r²SCAN+rVV10": 1.22, "rev-vdW-DF2": 1.36, "PBE0-D3(BJ)": 1.32, "r²SCAN": 1.55}, "r²SCAN+rVV10": {"it_is": "a converged saddle", "zero-point_energy_above_the_free_gas's_eV": 0.06, "gas's_wavenumbers_per_cm": [170, 190, 320, 330, 2460], "gas's_bonds_Å": [1.114], "nearest_contacts_Å": "N···O 2.51, N···O 2.54, N···O 2.54, N···O 2.55, N···O 2.61, N···O 2.71", "gas's_Bader_charge": -0.06, "from_its_centre_to_the_untouched_film's_nearest_atom_Å": 1.96, "film's_largest_move_Å": "O 0.57", "film's_strain_energy_eV": 0.5, "film's_bonds_changed": "none", "gas's_atoms_from_its_centre_Å": "N -0.17 0.14 0.51; N 0.17 -0.14 -0.51", "film's_atoms_within_4_Å_of_that_centre": "O -1.46 1.69 -1.17; O 0.80 -2.46 0.20; O 0.59 2.62 0.32; O 2.65 -0.75 -0.35; O 0.26 -1.50 2.40; O -2.09 -0.86 -1.80; Si -2.61 0.57 -1.24; Hf 2.16 -1.47 1.47; O -3.01 0.26 0.32; Si -0.83 2.92 -0.36; O 2.51 0.48 2.08; Hf 2.08 2.49 1.57; O -2.28 -2.62 1.37; Si 3.69 0.43 -0.60; Hf -0.30 -3.40 1.69; O 0.73 2.10 3.12; Hf -3.34 -0.84 1.84; O 0.59 -2.58 -2.93; Hf -1.30 -2.00 -3.16; O -1.85 3.41 0.80"}}, "barrier_to_diffusion_eV": {"r²SCAN+rVV10": 1.7, "rev-vdW-DF2": 1.75, "PBE0-D3(BJ)": 1.69, "r²SCAN": 1.75}, "the_step_across_that_top_in_r²SCAN+rVV10": {"gas's_move_Å": 5.5, "film's_largest_move_Å": 0.8, "smallest_ring_found_that_the_gas_passes_through": "Hf₄Si₂O₆", "top_above_the_minima_on_its_two_sides,_at_the_relaxations'_settings_eV": [1.25, 0.72]}}}, "notes_on_the_results": {"doubts": ["The relaxations from the two sides of cell 1's highest top ended in about the same place, so DFT hasn't shown what it joins."]}, "run_times": ["r²SCAN+rVV10 relaxation and vibrations of the free gas, in VASP (2 atoms): 443 s on 16 vCPUs (Intel Xeon).", "single points in r²SCAN+rVV10, then rev-vdW-DF2, then r²SCAN, then PBE0-D3(BJ), in VASP, 16 runs (2 to 110 atoms): 156 to 2,872 s each on 16 vCPUs (AMD EPYC, Intel Xeon).", "r²SCAN+rVV10 relaxation of the film alone, in VASP, 11 runs (108 atoms): 361 to 5,380 s each on 16 vCPUs (AMD EPYC, Intel Xeon).", "the search for sites and paths with the learned potential PET-MAD-S 1.6, 5 runs (110 atoms): 2,213 to 7,519 s each on 16 vCPUs (AMD EPYC, Intel Xeon).", "r²SCAN+rVV10 relaxation of the gas at a site, in VASP, 11 runs (110 atoms): 356 to 1,273 s each on 16 vCPUs (AMD EPYC, Intel Xeon).", "r²SCAN+rVV10 search for the saddle at a top, in VASP, 16 runs (110 atoms): 590 to 3,722 s each on 16 vCPUs (AMD EPYC, Intel Xeon).", "r²SCAN+rVV10 relaxations from both sides of the highest top, in VASP, 5 runs (110 atoms): 1,596 to 3,162 s each on 16 vCPUs (AMD EPYC).", "single points in r²SCAN+rVV10, in VASP, 10 runs (108 atoms): 275 to 543 s each on 16 vCPUs (AMD EPYC, Intel Xeon).", "r²SCAN+rVV10 vibrations of the gas in the held film, in VASP, 10 runs (110 atoms): 808 to 1,581 s each on 16 vCPUs (AMD EPYC, Intel Xeon)."]}